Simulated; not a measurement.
{"formula": "RbSb", "space_group": "P2_12_12_1", "property": "the gap and the moments in a hybrid functional", "method": {"name": "a hybrid functional, starting from the crystal as relaxed in r²SCAN+rVV10", "program": "dft", "settings": {"hybrid": "B3LYP"}, "run_in": "B3LYP", "as_run": ["The DFT code calculated the crystal as relaxed in r²SCAN+rVV10, with no atom moved, in B3LYP, which has 20% exact exchange at every range, with parameters fitted to molecules."], "in_general": "Bands and any moments are made self-consistent in the hybrid from the ground state's magnetic order, with atoms held and without spin–orbit coupling. The less a crystal screens, the more exact exchange it needs. In our tests against 125 nonmagnetic solids' measured gaps, HSE06 was mostly nearer where PBE0 gave under 5 eV, which averaged 0.5 too wide. PBE0 was nearer above. Beyond 6.5 eV both fell short. The DFT code gives the levels and the moments, and our own scripts find the band edges among them."}, "notes": ["The DFT code calculated the crystal as relaxed in r²SCAN+rVV10, with no atom moved, in B3LYP, which has 20% exact exchange at every range, with parameters fitted to molecules."], "structure": {"cell": {"a": 7.188, "b": 7.288, "c": 12.781}, "sites": [["Rb", "4a", 0.0909, 0.101, 0.4177], ["Rb", "4a", 0.1756, 0.3388, 0.7844], ["Sb", "4a", 0.0891, 0.554, 0.533], ["Sb", "4a", 0.177, 0.1694, 0.1214]], "relaxed_in": "r²SCAN+rVV10", "starting_structure": "a measured one from the Crystallography Open Database"}, "values": {"band_gap_by_B3LYP_in_eV": 1.53}, "notes_on_the_results": {"notes": ["Band gap (B3LYP): 1.53 eV, direct, at Γ. r²SCAN+rVV10's own gap is 0.84 eV, and direct."]}, "run_times": {"this_calculation": ["B3LYP single point (16 atoms, 24 k-points): 24 s on 32 vCPUs (AMD EPYC).", "B3LYP single point with band energies (16 atoms, 24 k-points, bands at 2 k-points): 34 s on 32 vCPUs (AMD EPYC).", "Together these used 31 vCPU-minutes."]}}